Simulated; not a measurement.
{"formula": "CuP2", "space_group": "P2_1/c", "property": "the gap in a hybrid made for molecules, with unscreened exchange at long range", "method": {"name": "a long-range corrected hybrid, starting from the crystal as relaxed in r²SCAN", "program": "dft", "settings": {"hybrid": "LC-wPBE"}, "run_in": "LC-ωPBE", "as_run": ["The DFT code calculated the crystal as relaxed in r²SCAN, with no atom moved, in LC-ωPBE, which has no exact exchange at short range and 100% at long range, on PBE."], "in_general": "CAM-B3LYP (Yanai et al., 2004) and LC-ωPBE (Vydrov and Scuseria, 2006) lack a crystal's screening. Spin–orbit coupling and zero-point motion are left out. Allowing for those, in our tests CAM-B3LYP's gaps were 1 to 3 eV too wide in semiconductors and main-group oxides, and LC-ωPBE's 4 to 5, reaching 5 and 7 with partly filled d shells. CAM-B3LYP was within about 1 eV in alkali halides and alkaline-earth fluorides. The DFT code gives the levels and the moments. Our own scripts find the band edges, taking levels between the k-mesh's points from a like hybrid of shorter range."}, "notes": ["The DFT code calculated the crystal as relaxed in r²SCAN, with no atom moved, in LC-ωPBE, which has no exact exchange at short range and 100% at long range, on PBE."], "structure": {"cell": {"a": 5.769, "b": 4.793, "c": 7.506, "beta": 112.53}, "sites": [["Cu", "4e", 0.1459, 0.0398, 0.42], ["P", "4e", 0.2448, 0.7202, 0.6996], ["P", "4e", 0.4072, 0.1164, 0.0807]], "relaxed_in": "r²SCAN", "starting_structure": "a measured one from the Crystallography Open Database"}, "values": {"band_gap_by_LC-ωPBE_in_eV": 6.05}, "notes_on_the_results": {"notes": ["Band gap (LC-ωPBE): 6.05 eV, indirect, from a point near k = (0, 0.36, 0) to a point near k = (0.07, 0, 0.19). The least direct gap is 6.12 eV, at a point near k = (0.02, 0, −0.23). r²SCAN's own gap is 1.00 eV, from a point near k = (0.02, 0, −0.23) to a point near k = (0.07, 0, 0.19), and its least direct gap is 1.02 eV. Here k is in the reciprocal axes of the conventional cell."]}, "run_times": {"this_calculation": ["LC-ωPBE single point (12 atoms, 80 k-points): 54 s on 16 vCPUs (AMD EPYC).", "The DFT code, double-range-separated hybrid single point with band energies (12 atoms, 80 k-points, bands at 10 k-points): 1.8 min on 16 vCPUs (AMD EPYC).", "Together these used 44 vCPU-minutes."]}}